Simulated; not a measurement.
{"material": "amorphous SiO₂/largely crystalline HfO₂ with an oxide layer of 50% P and 50% W", "family": "dipole layers between amorphous silica and largely crystalline hafnia", "design": {"dopant": "W", "codopant": "P", "share": 50}, "added_cations_1e14_per_cm2": {"P": 3.63, "W": 3.63}, "method": "Learned potentials made this structure. NEP89 quenched the two films, and PET-MAD relaxed them, and then, with every mass set to 25 u, melted the middle of the stack at 5000 K, held it at 3200 K for 4.5 ps, cooled it to 1400 K in 9 ps and then to 100 K, and relaxed it. r²SCAN at 500 eV (PAW, Γ point, dipole correction) then relaxed it for up to 12 steps, towards 0.12 eV/Å. Atoms tagged 0 stayed where the potentials put them, and those tagged 2 moved as one body. The undoped stacks' and crystalline oxides' values were calculated beforehand in the DFT code, with the same PAW files. A threshold shift is the vacuum step of a blank, which is the same stack with a layer of HfO₂, less this stack's. In trials with P alone, no chain of bonds joined the silica to the hafnia in 3 of 16 cells. The shift of such a cell is that of two separate faces with the oxide between them, and not of a bonded gate stack.", "check_against_measurements": "This method missed its check: for six elements, differences between mean shifts were 0.32 V off, where 0.25 was allowed and predicting no change gives 0.44. That supports a large change's direction, and not its size. The other quantities are unchecked. No measured shift was compared for P. No measured shift was compared for W.", "limits": "There is no silicon channel, gate metal or fixed charge, and the layer was put at the interface by hand. The potentials have no explicit long-range electrostatics. PET-MAD's energies favour large dipoles more than r²SCAN's do, so it probably exaggerates differences between layers. The slab's free faces can set its gap. The melt's height is fixed by an assumed volume for each oxide, which the added thickness mostly repeats.", "note": "This is one small glass. Its step scatters from glass to glass by 0.6 to 1.2 V, depending on the layer, so only the mean of many is a prediction. A state's shares are as the DFT code divides it among the atoms, and another division would give other shares.", "zero_of_the_shifts": "The blank only adds HfO₂ to HfO₂, which should shift nothing, yet its vacuum step lies 0.26 ± 0.05 V from that of the stack with no layer, for an unknown cause. So the zero of these shifts is unsure by about that much, and those from the blank were mostly more negative than the measured ones.", "threshold_shift_of_all_cells_V": {"mean": -0.335, "standard_error": 0.097, "cells": 124, "mean_from_the_stack_with_no_layer": -0.058}, "r2SCAN": {"vacuum_step_hafnia_less_silica_eV": 0.069, "slab_gap_eV": 2.781, "highest_filled_state_shares": {"O": 0.96, "Si": 0.0, "Hf": 0.04, "W": 0.0, "P": 0.0}, "lowest_empty_state_shares": {"O": 0.38, "Si": 0.01, "Hf": 0.05, "W": 0.55, "P": 0.01}, "threshold_shift_V": -1.894, "largest_force_left_eV_per_angstrom": 0.187, "dopants": {"P": {"effective_coordination_number": 3.95, "oxygen_bond_angstrom": 1.534, "share_of_its_oxygens_on_Si": 0.25, "share_of_its_oxygens_on_Hf": 0.62}, "W": {"effective_coordination_number": 4.29, "oxygen_bond_angstrom": 1.816, "share_of_its_oxygens_on_Si": 0.11, "share_of_its_oxygens_on_Hf": 0.61}}, "Si_O_Si_bridges": 45, "oxygens_on_one_Si": 6, "O_O_bonds": 0}, "structure_from_the_learned_potentials": {"cell_angstrom": [10.5, 10.5, 31.0], "elements": "O Si O O O O O O Si Si O O O Si O O O Si O O Si O O O Si Si O Si Si Si Si O O O O O O Si Si O Si O Si O O O O O Si Si O O O Si O O O Si O O Si O Si O O Si Si O O O O O Hf O O O Hf O O O O O O O O O Hf O Hf O O O O O O O Hf O O O O O Hf O Hf O O O Hf O Hf Hf Hf O O O Hf O Hf Hf O O O Hf Hf O Hf O Hf O O Hf O O O Hf O Hf Hf Hf O Hf O O W O O O O O O P P O P O O O O O O O O O W O O O O O W O W P", "tags": "110000110001111101010001101100011000100010010101110001001001010101101000212111222211222212122122111221111212222212121111211221222122111112122111111111111111111111111111111111", "positions_angstrom": [[0.159, 4.466, 15.163], [0.764, 1.271, 9.56], [7.84, 9.416, 5.925], [8.157, 5.403, 7.714], [1.144, 0.239, 6.172], [3.814, 4.537, 5.912], [5.552, 8.613, 10.642], [6.67, 0.69, 9.96], [5.002, 1.686, 6.447], [2.759, 5.348, 6.875], [5.724, 2.92, 5.701], [3.747, 1.367, 12.029], [4.119, 0.013, 9.744], [3.189, 0.143, 11.078], [5.664, 10.085, 13.855], [0.52, 5.36, 11.328], [7.448, 3.324, 9.223], [9.427, 5.566, 11.596], [1.737, 1.59, 8.294], [1.648, 0.38, 10.626], [8.158, 5.497, 6.087], [0.932, 2.723, 5.974], [3.029, 6.828, 6.293], [8.88, 5.04, 10.18], [9.004, 8.568, 11.885], [9.995, 9.21, 8.977], [9.704, 8.694, 10.446], [1.192, 3.868, 11.385], [6.322, 9.556, 6.491], [4.019, 7.942, 6.909], [8.679, 4.283, 8.765], [3.733, 6.584, 11.787], [8.717, 6.966, 11.978], [1.177, 5.092, 6.774], [6.14, 9.698, 8.109], [0.122, 8.522, 5.929], [0.835, 3.384, 12.945], [4.744, 5.787, 8.771], [5.435, 4.437, 6.156], [9.903, 0.354, 9.027], [4.104, 5.012, 11.474], [5.652, 0.36, 5.831], [0.051, 3.935, 6.552], [4.798, 3.93, 12.529], [9.838, 3.474, 7.946], [5.154, 5.371, 10.254], [8.956, 8.503, 7.965], [8.161, 0.408, 14.151], [6.993, 0.189, 13.08], [6.289, 2.18, 9.326], [4.578, 7.365, 8.346], [5.369, 8.294, 6.077], [9.338, 4.465, 5.598], [4.479, 8.05, 11.795], [8.583, 6.984, 5.687], [2.973, 9.179, 6.818], [0.561, 2.708, 10.395], [1.333, 9.26, 6.775], [5.412, 1.902, 7.992], [5.238, 2.731, 10.406], [9.041, 8.372, 6.343], [3.347, 9.22, 11.885], [1.845, 1.586, 6.674], [4.428, 8.464, 15.405], [5.596, 4.886, 7.718], [5.038, 2.384, 11.963], [5.646, 9.933, 9.622], [3.397, 1.702, 6.264], [6.055, 8.955, 17.432], [3.217, 5.222, 8.458], [0.969, 8.95, 8.332], [6.674, 5.241, 5.457], [6.448, 7.793, 25.116], [9.31, 9.49, 21.844], [10.404, 6.055, 25.49], [3.764, 6.08, 21.887], [6.402, 9.79, 19.342], [5.352, 0.76, 18.109], [2.346, 9.551, 25.537], [5.151, 9.542, 25.486], [2.665, 4.295, 23.713], [10.445, 4.306, 23.527], [6.162, 6.02, 21.165], [6.66, 3.301, 21.099], [2.347, 6.045, 25.531], [7.92, 0.796, 23.726], [6.446, 0.794, 25.113], [7.592, 9.547, 25.543], [8.563, 4.284, 20.746], [10.451, 0.798, 23.53], [9.961, 3.91, 19.364], [10.396, 2.558, 25.481], [2.67, 0.796, 23.722], [8.937, 6.038, 21.64], [5.201, 7.788, 23.528], [7.923, 7.8, 23.732], [3.331, 0.768, 21.363], [8.974, 2.444, 21.82], [4.142, 4.427, 19.449], [5.194, 4.292, 23.52], [2.34, 2.55, 25.532], [4.082, 2.798, 16.878], [6.74, 1.41, 21.686], [9.83, 2.202, 16.77], [0.292, 0.377, 17.402], [10.453, 7.812, 23.537], [3.159, 9.934, 17.34], [7.917, 4.302, 23.72], [3.785, 6.045, 24.003], [7.588, 2.547, 25.532], [9.035, 6.05, 24.016], [1.197, 4.299, 25.11], [4.102, 8.167, 17.523], [5.2, 0.789, 23.525], [3.8, 9.394, 21.943], [5.15, 6.038, 25.482], [5.008, 7.687, 21.393], [1.42, 0.676, 21.26], [8.731, 7.902, 20.795], [7.89, 8.341, 16.893], [5.146, 2.546, 25.479], [9.385, 7.782, 15.504], [2.231, 7.53, 18.4], [1.203, 7.8, 25.12], [1.197, 0.799, 25.115], [0.114, 6.274, 17.732], [3.786, 9.546, 24.009], [7.592, 6.044, 25.541], [9.03, 2.551, 24.007], [4.727, 8.391, 19.466], [10.402, 9.558, 25.501], [3.781, 2.546, 24.002], [3.985, 2.598, 21.922], [6.798, 8.654, 21.108], [7.809, 0.598, 20.296], [10.462, 4.25, 17.481], [10.267, 0.648, 19.204], [6.443, 4.295, 25.108], [10.001, 0.748, 21.131], [9.039, 9.551, 24.021], [2.671, 7.798, 23.725], [4.941, 4.502, 21.383], [1.84, 1.564, 17.165], [8.137, 8.573, 18.929], [8.48, 1.488, 15.666], [7.723, 9.569, 12.1], [6.975, 2.156, 15.998], [3.169, 1.489, 19.434], [6.944, 8.292, 14.996], [2.114, 4.381, 17.605], [5.973, 4.346, 17.429], [7.293, 5.057, 17.672], [10.154, 3.816, 13.914], [6.363, 1.604, 12.55], [0.706, 7.548, 18.399], [5.33, 0.535, 20.663], [8.48, 4.412, 16.958], [0.258, 8.77, 17.536], [0.471, 10.331, 15.3], [4.124, 6.147, 17.042], [1.642, 7.737, 14.821], [8.613, 10.437, 16.713], [0.072, 7.672, 19.796], [10.192, 8.878, 12.948], [3.621, 1.177, 17.769], [7.581, 5.091, 19.178], [9.205, 4.69, 12.99], [9.292, 2.592, 14.213], [7.204, 6.495, 17.167], [2.746, 4.174, 11.117], [3.907, 4.484, 17.692], [5.357, 7.796, 13.158], [0.212, 8.662, 14.716], [5.579, 8.625, 14.463]]}, "structure_after_r2SCAN": {"cell_angstrom": [10.5, 10.5, 31.0], "elements": "O Si O O O O O O Si Si O O O Si O O O Si O O Si O O O Si Si O Si Si Si Si O O O O O O Si Si O Si O Si O O O O O Si Si O O O Si O O O Si O O Si O Si O O Si Si O O O O O Hf O O O Hf O O O O O O O O O Hf O Hf O O O O O O O Hf O O O O O Hf O Hf O O O Hf O Hf Hf Hf O O O Hf O Hf Hf O O O Hf Hf O Hf O Hf O O Hf O O O Hf O Hf Hf Hf O Hf O O W O O O O O O P P O P O O O O O O O O O W O O O O O W O W P", "tags": "110000110001111101010001101100011000100010010101110001001001010101101000212111222211222212122122111221111212222212121111211221222122111112122111111111111111111111111111111111", "positions_angstrom": [[0.502, 4.483, 15.067], [0.763, 1.281, 9.558], [7.84, 9.416, 5.925], [8.157, 5.403, 7.714], [1.144, 0.239, 6.172], [3.814, 4.537, 5.912], [5.545, 8.644, 10.658], [6.677, 0.698, 9.946], [5.002, 1.686, 6.447], [2.759, 5.348, 6.875], [5.724, 2.92, 5.701], [3.803, 1.383, 12.021], [4.123, 0.038, 9.731], [3.201, 0.18, 11.074], [5.751, 10.202, 13.695], [0.602, 5.398, 11.176], [7.448, 3.324, 9.223], [9.531, 5.606, 11.568], [1.737, 1.59, 8.294], [1.66, 0.424, 10.629], [8.158, 5.497, 6.087], [0.932, 2.723, 5.974], [3.029, 6.828, 6.293], [8.888, 5.05, 10.185], [9.123, 8.625, 11.92], [9.995, 9.21, 8.977], [9.793, 8.7, 10.454], [1.279, 3.914, 11.263], [6.322, 9.556, 6.491], [4.019, 7.942, 6.909], [8.679, 4.283, 8.765], [3.752, 6.601, 11.75], [8.854, 7.012, 11.995], [1.177, 5.092, 6.774], [6.14, 9.698, 8.109], [0.122, 8.522, 5.929], [1.058, 3.454, 12.832], [4.744, 5.787, 8.771], [5.435, 4.437, 6.156], [9.903, 0.354, 9.027], [4.147, 5.037, 11.442], [5.652, 0.36, 5.831], [0.051, 3.935, 6.552], [4.821, 3.964, 12.507], [9.838, 3.474, 7.946], [5.21, 5.4, 10.238], [8.956, 8.503, 7.965], [8.254, 0.547, 14.077], [7.122, 0.3, 13.001], [6.29, 2.184, 9.322], [4.578, 7.365, 8.346], [5.369, 8.294, 6.077], [9.338, 4.465, 5.598], [4.447, 8.088, 11.798], [8.583, 6.984, 5.687], [2.973, 9.179, 6.818], [0.579, 2.745, 10.331], [1.333, 9.26, 6.775], [5.412, 1.902, 7.992], [5.229, 2.755, 10.373], [9.041, 8.372, 6.343], [3.31, 9.247, 11.856], [1.845, 1.586, 6.674], [4.462, 8.874, 15.379], [5.596, 4.886, 7.718], [5.076, 2.422, 11.94], [5.643, 9.947, 9.625], [3.397, 1.702, 6.264], [6.256, 9.174, 17.3], [3.217, 5.222, 8.458], [0.969, 8.95, 8.332], [6.674, 5.241, 5.457], [6.948, 8.202, 24.933], [9.742, 9.815, 21.596], [10.905, 6.463, 25.307], [4.275, 6.481, 21.726], [6.757, 10.174, 19.134], [5.5, 0.964, 17.817], [2.847, 9.96, 25.354], [5.652, 9.951, 25.303], [3.165, 4.704, 23.53], [10.946, 4.715, 23.343], [6.662, 6.545, 20.93], [7.219, 3.725, 20.934], [2.847, 6.454, 25.348], [8.421, 1.205, 23.542], [6.947, 1.202, 24.93], [8.093, 9.956, 25.36], [9.195, 4.6, 20.649], [10.952, 1.206, 23.346], [10.546, 4.03, 19.265], [10.897, 2.967, 25.297], [3.171, 1.204, 23.539], [9.432, 6.399, 21.518], [5.702, 8.196, 23.345], [8.424, 8.209, 23.549], [3.797, 1.24, 21.204], [9.456, 2.735, 21.636], [4.526, 4.911, 19.42], [5.694, 4.701, 23.337], [2.841, 2.958, 25.349], [4.501, 3.25, 16.736], [7.234, 1.8, 21.455], [10.139, 2.224, 16.711], [0.949, 0.579, 17.218], [10.954, 8.22, 23.354], [3.061, 10.482, 17.32], [8.418, 4.71, 23.537], [4.285, 6.453, 23.82], [8.088, 2.956, 25.348], [9.536, 6.459, 23.833], [1.697, 4.708, 24.927], [4.254, 8.653, 17.482], [5.7, 1.198, 23.342], [4.259, 9.866, 21.774], [5.65, 6.447, 25.299], [5.396, 8.14, 21.236], [1.886, 1.187, 20.976], [9.012, 8.202, 20.608], [8.031, 8.492, 16.741], [5.646, 2.954, 25.296], [9.459, 7.862, 15.306], [2.485, 7.821, 18.191], [1.703, 8.209, 24.937], [1.698, 1.208, 24.931], [0.508, 6.346, 17.49], [4.287, 9.955, 23.825], [8.093, 6.452, 25.358], [9.531, 2.96, 23.823], [4.965, 8.897, 19.361], [10.903, 9.967, 25.318], [4.282, 2.955, 23.819], [4.514, 3.039, 21.745], [7.152, 9.165, 20.945], [8.237, 0.996, 20.006], [11.024, 4.21, 17.361], [10.731, 0.538, 18.968], [6.943, 4.703, 24.925], [10.462, 1.04, 20.858], [9.54, 9.959, 23.837], [3.172, 8.207, 23.542], [5.53, 4.951, 21.232], [2.045, 2.312, 17.182], [8.345, 8.795, 18.752], [8.766, 1.553, 15.63], [7.83, 9.632, 12.047], [7.357, 2.397, 16.002], [3.654, 2.146, 19.285], [6.948, 8.383, 14.898], [2.654, 4.863, 17.494], [6.471, 4.557, 17.621], [7.84, 5.237, 17.658], [10.415, 3.853, 13.85], [6.455, 1.705, 12.464], [0.954, 7.682, 18.084], [5.764, 1.011, 20.418], [8.974, 4.49, 16.978], [0.554, 8.853, 17.068], [0.589, 10.587, 15.187], [4.713, 6.635, 17.117], [1.784, 7.893, 14.659], [8.667, 10.523, 16.624], [0.27, 7.919, 19.432], [10.284, 9.017, 12.977], [3.896, 1.728, 17.621], [8.269, 5.493, 19.113], [9.431, 4.746, 12.981], [9.602, 2.606, 14.128], [7.652, 6.586, 16.992], [2.831, 4.194, 10.979], [4.421, 4.953, 17.664], [5.245, 7.875, 13.205], [0.353, 8.816, 14.762], [5.602, 8.808, 14.402]]}, "run_times": ["melt and quench of 2 cells with the learned potential PET-MAD, 64 runs (174 atoms): 2,220 to 6,675 s each on 4 vCPUs (AMD EPYC, Intel Xeon).", "r²SCAN relaxation, 128 runs (174 atoms): 137 to 687 s each on 16 vCPUs (AMD EPYC, Intel Xeon).", "HSE06 single point, 4 runs (174 atoms): 412 to 804 s each on 16 vCPUs (AMD EPYC, Intel Xeon)."]}